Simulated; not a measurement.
{"formula": "MoSeS", "space_group": "P-3m1", "property": "point defect", "of": {"defect": "interstitial H"}, "method": {"name": "HSE06 supercell at one k-point, with the atoms held where r²SCAN+rVV10 left them after a search in PBEsol, and corrected for its size", "program": "VASP 6.6.1, with our DFT code for the band gap and the permittivities, and pydefect 0.10.1 for the correction", "known_error": "Hydrogen's levels were 0.09 eV from measured ones on average in eight semiconductors."}, "notes": ["Charges from +1 to −1 were calculated, in a supercell of 54 atoms whose images lie 9.7 Å apart. There, at one mean-value k-point, away from Γ, VASP relaxed 13 defect structures with PBEsol, and then, with r²SCAN+rVV10, the best at each charge that the defect held. A relaxation stops, often at its first step in the second functional, once it is predicted to gain under 4 meV more in the first or 8 meV in the second, and that gain is counted. One that runs out of steps may have up to 50 meV left. The size correction (after Kumagai and Oba) uses a static permittivity of 6.1 to 15.8 by axis.", "Only its likeliest places were calculated, so a lower one may have been missed. Only the nearest neighbours are listed, so longer bonds may be left out."], "caution": "Some of these results are doubtful; see the notes after them.", "values": {"host_band_gap_eV": 1.29, "stable_charges": [1, 0], "transition_levels": [{"charges": "+1/0", "above_valence_band_eV": null, "below_conduction_band_eV": null}]}, "structure": {"cell": {"a": 3.241, "c": 12.871}, "sites": [["Mo", "2c", 0, 0, 0.2375], ["Se", "2d", "1/3", "2/3", 0.3688], ["S", "2d", "1/3", "2/3", 0.1193]], "relaxed_in": "r²SCAN+rVV10", "starting_structure": "a calculated one from the Materials Project"}, "ground_state": {"method": "r²SCAN+rVV10", "program": "our DFT code", "energy_above_hull_meV_per_atom": 16, "magnetic_order": "none"}, "notes_on_the_results": {"notes": ["VASP then ran HSE06 on four of the defect's structures and on the perfect cell, with the atoms held. Those are the states that were stable in r²SCAN or might become so, and the hybrid hasn't tested any other charge. The valence-band top is the perfect cell's highest level, moved by r²SCAN's step from its k-point to the true top, and the gap of 1.3 eV is HSE06's by our DFT code.", "A carrier is widely spread in the hybrid. In so small a cell its exchange with itself and the size correction then make its level too deep, so that isn't settled.", "As the Fermi level rises through the gap, the defect's charge goes from +1 to 0. (+1/0) isn't settled, and came out 1.04 eV above the valence-band top and 0.26 eV below the conduction-band bottom. No negative state was found to be stable in the gap (though the crossing (0/−1) lies only 0.11 eV inside the conduction band).", "Counting from the valence-band top, the study from r²SCAN+rVV10's energies, in the same gap, has (+1/−1) at 1.09 eV.", "At a charge of +1, it has 1 S at 1.36 Å. At a charge of 0, with one unpaired electron and 65% of the atoms' spin on two Mo, it has 1 S at 1.38 Å.", "At a charge of 0 a carrier has a wide orbital, which in so small a cell gains up to 0.12 eV too much by exchange with itself, so it may be bound that much less.", "In r²SCAN another spin lay about as low at a charge of −1. The hybrid wasn't run with that spin, so such a charge may be more stable than it seems here.", "The remaining notes are on the crystal's structure and ground state.", "At its size, the gap in r²SCAN+rVV10 is typically 20 to 40% too narrow, by our tests, and can be under half the real one."]}, "run_times": {"this_property": ["Our DFT code, r²SCAN single point, 2 runs (6 atoms): 4 s (98 k-points) and 16 s (432 k-points) on 4 vCPUs.", "Our DFT code, r²SCAN single point with band energies, 4 runs (6 atoms, 225 k-points): from 3 s (bands at 21 k-points) to 8 s (bands at 31 k-points) on 4 vCPUs, summing to 25 s.", "Our DFT code, HSE06 single point with band energies (6 atoms, 225 k-points, bands at 3 k-points): 1.7 min on 16 vCPUs (Intel Xeon).", "Our DFT code, HSE06 single point (6 atoms, 225 k-points): 18 s on 16 vCPUs (AMD EPYC).", "Our DFT code, r²SCAN DFPT Γ-point phonons, permittivity and Born charges with their ground state (6 atoms, 225 k-points, further k-points of its own for the field's response): 49 s on 4 vCPUs (Intel Xeon 6975P-C).", "pydefect, finite-size charge corrections, 20 runs: 2 to 4 s each on 4 vCPUs, summing to 52 s.", "Its runs, timed or not, include those on the perfect crystal, and the semilocal search for the defect's structures."]}}